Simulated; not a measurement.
{"formula": "AuV2S4", "space_group": "Imm2", "property": "effective masses", "method": {"name": "r²SCAN without spin–orbit coupling or phonons, as the bare bands' conductivity masses, averaged over each edge's carriers at 300 K", "program": "The DFT code and BoltzTraP2 26.3.1", "known_error": "We have no test on magnets or on bands as narrow as its electrons' and holes', whose masses depend strongly on the functional, and whose real carriers often hop as small polarons."}, "notes": ["A carrier's mass is the harmonic mean over directions.", "The distance to the next band is the least at one k-point, among the states within 0.1 eV of the edge.", "The moments are held in their order, which a real crystal may have lost at 300 K. Another order, even of nearly the same energy, can halve or double a heavy mass.", "Values are capped at 50 mₑ. A heavier mass is only rough, and the interpolation's noise can make it far too light.", "The magnetic cell is 4 times as large as the crystal's primitive cell. That folds the bands, so the next band can be the same one, brought from another wavevector.", "The remaining notes are on the crystal's structure and ground state.", "r²SCAN can choose the wrong magnetic order, or give one to a crystal that really has none."], "caution": "Some of these results are doubtful; see the notes after them.", "structure": {"cell": {"a": 3.229, "b": 14.921, "c": 5.631}, "sites": [["Au", "2a", 0, 0, 0], ["V", "4d", 0, 0.2499, 0.3329], ["S", "4d", 0, 0.1535, 1.0008], ["S", "4d", 0, 0.3463, 1.0007]], "relaxed_in": "r²SCAN", "starting_structure": "a calculated one, made by putting other elements into a structure from the Materials Project or the Crystallography Open Database and relaxing it with the learned potential PET-OMat"}, "values": {"electron_mass_mₑ": 5.1, "electron_masses_by_direction_mₑ": {"along c": 3.2, "along a": 3.7, "along b": "over 50"}, "electron_density_of_states_mass_mₑ": 8.8, "effective_density_of_conduction_states_at_300_K_per_cm3": 6.5e+20, "distance_to_the_next_conduction_band_of_its_spin_eV": 0.0, "hole_mass_mₑ": 4.1, "hole_masses_by_direction_mₑ": {"along c": 2.2, "along a": 5.8, "along b": 8.9}, "hole_density_of_states_mass_mₑ": 4.8, "effective_density_of_valence_states_at_300_K_per_cm3": 2.7e+20, "distance_to_the_next_valence_band_of_its_spin_eV": 0.0}, "ground_state": {"method": "r²SCAN", "program": "dft", "energy_above_hull_meV_per_atom": 27, "magnetic_order": "antiferromagnetic"}, "notes_on_the_results": {"notes": ["Electrons: 3.20 mₑ along c, 3.73 along a and 92 along b, with a harmonic mean of 5.07. Their density-of-states mass, with all bands and valleys, is 8.79 mₑ. Two bands of one spin meet at the edge.", "The gap of these bands, 0.29 eV, is well under HSE06's, 0.83, but HSE06 can overstate the gaps of such compounds, so either may be the nearer.", "The real crystal may be a metal, without these band edges.", "The remaining notes are on the crystal's structure and ground state.", "In its magnetic order, a distortion shifts atoms by up to 0.02 Å, which is averaged out in the structure that is given.", "The ground state's band edges weren't searched for again with spin–orbit coupling, so its gap with that may be too wide.", "Calculated moments can open a gap as narrow as this crystal's in one that is really a metal, as r²SCAN's do in TaSe₂, though a real gap may also be wider."]}, "run_times": {"this_property": ["r²SCAN single point with band energies, 6 runs (28 atoms, 240 k-points, spin-polarised): from 2.4 min (bands at 2 k-points) to 8.1 min (bands at 320 k-points) on 16 vCPUs (AMD EPYC), summing to 30 min.", "BoltzTraP2, band interpolation and Boltzmann transport (28 atoms, 12 bands, 425 irreducible k-points): 5 s on 4 vCPUs (Intel Xeon).", "Together these used 8.0 vCPU-hours."]}}